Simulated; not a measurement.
{"material": "amorphous SiO₂/largely crystalline HfO₂ with an oxide layer of 75% Al and 25% Li", "family": "dipole layers between amorphous silica and largely crystalline hafnia", "design": {"dopant": "Al", "codopant": "Li", "share": 25}, "added_cations_1e14_per_cm2": {"Al": 5.44, "Li": 1.81}, "method": "Learned potentials made this structure. NEP89 quenched the two films, and PET-MAD relaxed them, and then, with every mass set to 25 u, melted the middle of the stack at 5000 K, held it at 3200 K for 4.5 ps, cooled it to 1400 K in 9 ps and then to 100 K, and relaxed it. r²SCAN in our DFT code at 500 eV (PAW, Γ point, dipole correction) then relaxed it for up to 12 steps, towards 0.12 eV/Å. Atoms tagged 0 stayed where the potentials put them, and those tagged 2 moved as one body. The undoped stacks' and crystalline oxides' values were calculated beforehand in our DFT code, with the same PAW files. A threshold shift is the vacuum step of a blank, which is the same stack with a layer of HfO₂, less this stack's.", "check_against_measurements": {"summary": "This method missed its check against measured shifts twice. At first, against the stack with no layer, only three of La, Al, Y, Mg and Sc had the right sign, where four were asked. The blank was brought in after that, and Ti, Ta, Sr and three lanthanides were tried, the last with Y standing in for them in the melt. Differences between layers were then 0.32 V off (root mean square), where 0.25 was allowed and predicting no change gives 0.44. Against the blank, ten of the 11 shifts were too negative, and two of the three measured as positive weren't reproduced. The most negative shift was about twice the largest reported for it, and for the four new elements with negative measured shifts, differences were no better than predicting none. So the check supports a large change's direction, and not its size. Most measured doses are unknown, and two values are inferred from abstracts. The other elements, and the gap, thickness and energy, are unchecked.", "properties": {"threshold shift": {"bar": "missed, with differences between layers 0.32 V off, where 0.25 was allowed and predicting no change gives 0.44, and two of three measured positive shifts not reproduced", "least_change_taken_as_resolved": "0.75 V"}}}, "limits": "There is no silicon channel, gate metal or fixed charge, and the layer was put at the interface by hand. The potentials have no explicit long-range electrostatics. PET-MAD's energies favour large dipoles more than r²SCAN's do, so it probably exaggerates differences between layers. The slab's free faces can set its gap. The melt's height is fixed by an assumed volume for each oxide, which the added thickness mostly repeats.", "zero_of_the_shifts": "The blank only adds HfO₂ to HfO₂, which should shift nothing, yet its vacuum step lies 0.26 ± 0.05 V from that of the stack with no layer, for an unknown cause. So the zero of these shifts is unsure by about that much, and those from the blank were mostly more negative than the measured ones.", "cells": 128, "threshold_shift_V": {"mean": -0.305, "standard_error": 0.081}, "added_thickness_angstrom": {"mean": 1.71, "standard_error": 0.02}, "slab_gap_r2SCAN_plus_HSE06_opening_eV": {"mean": 4.914, "standard_error": 0.064}, "energy_per_cation_from_crystalline_oxide_eV": {"mean": 0.086, "standard_error": 0.031}, "single_cells_shifts_V": [0.4, -0.86, 0.13, -2.82, -0.35, 0.72, -0.95, -0.91, -0.65, 0.21, -1.3, -0.83, -0.56, 0.12, 0.5, 0.12, -1.28, 0.76, -1.85, -0.42, -0.55, 0.69, 0.2, 0.03, -1.47, -0.75, -0.66, -0.37, 0.17, -0.02, 0.65, -1.15, -0.37, -1.45, 0.13, -0.79, 0.84, -0.24, 0.62, 0.26, -1.16, -0.19, 0.74, -1.33, -1.43, 0.59, 1.51, 0.73, 1.03, 0.5, -0.79, -0.65, 0.61, 0.27, -1.87, 1.14, -0.9, 0.41, 0.62, -0.23, -1.34, -0.81, -1.41, -1.88, -0.9, 0.84, -1.97, -1.07, -0.46, 0.23, 0.36, -0.02, 2.0, 0.42, -0.18, -0.01, -1.62, -0.19, -1.46, -2.4, -1.01, 0.35, -0.32, -0.95, 0.16, 0.05, -1.99, 0.43, -0.15, 0.71, 0.52, 1.61, 0.31, 0.84, -0.42, -0.26, -2.06, -0.34, -0.86, -0.6, -0.37, -0.06, -0.67, 0.28, 1.03, -0.34, -0.74, -2.18, -0.76, -1.2, 0.3, 0.59, 0.89, -1.15, 1.03, 0.09, -0.48, -2.24, -0.76, -0.23, -0.83, -1.45, 0.14, 0.01, 0.62, -0.83, 0.68, -0.13], "report": "Means over 128 cells, each ± its standard error. Learned potentials melted, quenched and relaxed them, and r²SCAN relaxed their middles further.\nThreshold shift from the blank: −0.31 ± 0.08 V. Single cells scatter by 0.91 V, with quartiles of −0.87, −0.23 and +0.37 V.\nThat is a dipole of −0.11 ± 0.03 D for each added cation, counted positive where the hafnia's side is positive.\nFrom the stack with no layer, the shift would be −0.04 ± 0.08 V. The check against measurements didn't settle which zero is better.\nFormal ionic charges on the same atoms, with no electronic screening, would give −0.66 ± 0.28 V from the blank.\nIn 4 of the cells, HSE06 at fixed atoms moves the shift by −0.03 ± 0.02 V. That isn't included.\nMeasured with Al alone, in other stacks: +40 mV for each 10¹⁴/cm² (Suarez-Segovia et al., IEEE Electron Device Letters), and +0.12 V for 0.56 nm of its oxide (Zheng et al., IEEE Transactions on Electron Devices, 2022).\nNo measured shift was compared for Li.\nAl: effective coordination number 4.1, with Al–O bonds of 1.79 Å. Of its oxygens, 43% also bind Si and 59% Hf. Its depths have a standard deviation of 1.7 Å.\nLi: effective coordination number 3.0, with Li–O bonds of 1.99 Å. Of its oxygens, 61% also bind Si and 46% Hf. Its depths have a standard deviation of 2.4 Å.\nAgainst the stack with no layer, Si–O–Si bridges change by −2.5 ± 0.2 a cell, and oxygens on just one Si by +5.1 ± 0.4. Against the blank, whose HfO₂ itself opens about two bridges, they change by −0.5 ± 0.2 and +1.0 ± 0.4.\nThickness added to the stack with no layer: +1.71 ± 0.02 Å. The melt was held 1.67 Å taller, by an assumed 23.0 Å³ for each added cation with its oxygen, so this thickness mostly repeats an input.\nGap of the whole slab: 4.91 ± 0.06 eV, against 5.09 in the blank. It is r²SCAN's mean of 3.85 eV, plus the 1.07 eV that HSE06 adds in 4 of the cells.\nIn r²SCAN the highest filled state lies 94% on O, with 26% in the two unmelted outer layers. In r²SCAN the lowest empty state lies 50% on Hf, 45% on O, with 69% in the two unmelted outer layers. A state's shares are as our DFT code divides it among the atoms, and another division would give other shares.\nEnergy to take in a cation from Al₂O₃ (space group 167, relaxed in r²SCAN in VASP) and Li₂O (space group 225, relaxed in r²SCAN in VASP): +0.09 ± 0.03 eV. It includes what the fast quench leaves in the glass.\nr²SCAN's root mean square force on the melted atoms was 0.19 eV/Å before it relaxed them. The largest force left in a cell has a median of 0.10 eV/Å, and is at most 1.79.", "run_times": ["melt and quench of 2 cells with the learned potential PET-MAD, 64 runs (162 atoms): 2,732 to 5,122 s each on 4 vCPUs (AMD EPYC, Intel Xeon).", "r²SCAN relaxation in our DFT code, 128 runs (162 atoms): 128 to 1,038 s each on 16 vCPUs (AMD EPYC, Intel Xeon).", "HSE06 single point in our DFT code, 4 runs (162 atoms): 562 to 957 s each on 16 vCPUs (AMD EPYC, Intel Xeon)."]}